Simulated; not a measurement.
{"step": "Sc(CH3CH(CH2)CH3)Cp2* → ScCp2* + CH3CH(CH2)CH3*", "abbreviations": {"CH3CH(CH2)CH3": "isobutyl, C4H9", "Cp": "cyclopentadienyl, C5H5"}, "face": "Al₃Sc(111)", "about": "Part of a network of reactions for the thermal atomic layer deposition of Al3Sc on itself. The slab was cut from the crystal at rev-vdW-DF2's lattice (a = 4.094 Å), and is 7.3 Å thick, with its lowest 50% of atoms held and Al and Sc outermost. In rev-vdW-DF2 it had the lowest surface energy of 9 endings of 5 low-index faces that aren't polar, each in its smallest cell, at chemical potentials midway between those of the film's equilibria with its two neighbouring solids. In rev-vdW-DF2's tests of this slab with Cl, CO and an adatom, a finer k-mesh than the energies' moved an energy of adsorption by up to 0.03 eV (2.3%), a wider cell (where the site was the same) by 0.04 eV (2.8%), and more held layers by 0.11 eV (7.6%), where the percentages are of those energies' mean size.", "method": "Plane-wave PAW DFT in our DFT code. rev-vdW-DF2 made the structures and vibrations, from starts that learned potentials proposed, and r²SCAN+rVV10, optB88-vdW and RPBE are single points on those structures. optB88-vdW is close kin to rev-vdW-DF2, so their agreement shows little, and RPBE has no dispersion, so it binds large fragments too weakly. A star marks what is adsorbed. Each fragment is alone in its cell on a clean face, where a film that grows is crowded and rough. Energies are electronic, with no zero-point energy unless they say so. The slab is Al84Sc28, with its lowest 56 atoms held, in a cell of 2.03 nm² by 27.5 Å, with a dipole correction. Its k-mesh is 2×2 shifted for structures and 2×2 shifted for energies, which are extrapolated from a Gaussian smearing of 0.2 eV. Each energy had a search for lower electronic states. rev-vdW-DF2's also tested for a magnet, and the other methods have spin only where it found one. Wavenumbers are with the slab held still, so by the reduced mass the stretch of a bond to one of its atoms is too low, by up to about half where that atom is much the lighter. Reactants and products are each at their lowest found, and apart, from runs that aren't among those timed here. Atoms count as bonded within 1.22 times the sum of their covalent radii plus 0.1 Å, and hollows of different stacking aren't told apart.", "search": "The learned potential PET-MAD began 18 scans and 40 guesses with the bonds half made, and refined the lowest, which it also tried at 24 other places. Another learned potential climbed from 32 copies of the lowest tops. DFT tried 3 of the lowest paths, and a lower one may exist. Moves between sites and conformers are taken to be faster than the step. One calculator jumped between all these structures, which is the likely cause of any warning on its trajectory's energy.", "known_errors": ["Against 15 barriers of small molecules on Ru, Rh, Ir and NiAl, derived from measurements (three are those of functionals that match molecular beams, one of them RPBE), the mean absolute error was 0.41 eV (46% of the mean size) in rev-vdW-DF2, 0.50 (55%) in r²SCAN+rVV10, 0.35 (39%) in optB88-vdW and 0.16 (18%) in RPBE. On average rev-vdW-DF2 put the 7 from the gas 0.56 eV (77%) too low, the 5 splittings on the surface 0.29 eV (31%) too low and the 3 recombinations 0.28 eV (22%) too high. In rev-vdW-DF2, 29 differences between them of over 0.2 eV (0.87 on average) were 58% off, and 86% had the right sign. So rev-vdW-DF2 missed our pass mark (0.2 eV and 25%, with differences under 50% off and 85% right in sign). RPBE met it. Trends between faces are barely tested. No measured case had a halogen, a precursor or a large ligand, or was on Mo or a silicide.", "In all 26 whole reactions that were checked against tabulated enthalpies (of metal halides, carbonyls and RuO₄), all four methods put the way from the gaseous precursor to the film too far uphill, by a mean 1.6 to 1.9 eV a molecule (47% to 57% of the mean size). Their spread doesn't show this error, and how it's shared among the steps is unknown.", "A random 162 steps were searched again on PET-MAD alone, about three times as hard and from another seed. In rev-vdW-DF2 its top was over 0.1 eV lower (about 14% of a typical barrier) in 24, and that much higher in 11. Only 10 of the lower ones were converged saddles that lead to the products, and those were at most 0.5 eV lower.", "As a test of the program alone, VASP made r²SCAN+rVV10 single points on the same structures for 1099 steps of smaller fragments without spin. Its barriers differed from our DFT code's by a mean 0.004 eV (0.6% of their mean size), and by at most 0.03."], "outcome": "The top is a saddle that was converged on DFT's forces, with a negative curvature along its mode. DFT relaxations from its two sides gave the structures before and after it. Those could stop at 0.05 eV/Å, so either may be a shelf and no true minimum.", "top_above_the_reactants_eV": {"rev-vdW-DF2": 0.23, "r²SCAN+rVV10": 0.27, "optB88-vdW": 0.21, "RPBE": 0.16, "range": "0.11 eV, 51% of their mean size (0.06 eV without RPBE)"}, "reaction_energy_eV": {"rev-vdW-DF2": -0.66, "r²SCAN+rVV10": -0.67, "optB88-vdW": -0.55, "RPBE": -0.58, "range": "0.12 eV, 20% of their mean size (0.12 eV without RPBE)", "signs": "agree"}, "rates": {"about": "By transition-state theory, at kT/h over the highest in free energy of the top and the two sides, with no tunnelling, diffusion or count of equivalent paths. Where two fragments meet, a constant is per site, and is to be multiplied by both coverages. The adsorbate's atoms vibrate harmonically on a rigid slab, with imaginary modes and those under 50 cm⁻¹ raised to that, which understates the entropy of what is loosely bound.", "°C": [200, 300, 400], "forward": {"rev-vdW-DF2_zero_point_change_to_the_top_eV": -0.07, "rev-vdW-DF2_prefactor_over_the_top_at_300_°C_per_s": "1.5e+13", "log10_rate_constant_per_s": {"rev-vdW-DF2": [11.4, 11.8, 12.1], "r²SCAN+rVV10": [10.9, 11.4, 11.7], "optB88-vdW": [11.6, 11.9, 12.2], "RPBE": [12.1, 12.4, 12.6], "range": [1.2, 1.0, 0.9], "range_without_RPBE": [0.7, 0.5, 0.5]}}, "backward": {"rev-vdW-DF2_zero_point_change_to_the_top_eV": -0.04, "rev-vdW-DF2_prefactor_over_the_top_at_300_°C_per_s": "5.9e+12", "log10_rate_constant_per_s": {"rev-vdW-DF2": [3.7, 5.3, 6.5], "r²SCAN+rVV10": [3.0, 4.8, 6.0], "optB88-vdW": [5.0, 6.4, 7.4], "RPBE": [5.3, 6.6, 7.6], "range": [2.3, 1.8, 1.6], "range_without_RPBE": [2.0, 1.6, 1.4]}}}, "in_rev-vdW-DF2": {"apart": {"Sc(CH3CH(CH2)CH3)Cp2*": "Sc to 1 Al and 1 Sc; C to 1 Al; H to 1 Sc (×2); C to 1 Sc", "ScCp2*": "Sc to 3 Al and 1 Sc; C to 1 Sc (×5)", "CH3CH(CH2)CH3*": "C to 1 Al and 1 Sc; C to 1 Sc; H to 1 Sc"}, "along_the_path": {"before": {"eV_against_the_top_on_the_structures_mesh": -0.01, "parting_Sc1–C2_Å": 2.42, "bonded": "C to 1 Sc (×2); H to 1 Sc"}, "top": {"eV_against_the_top_on_the_structures_mesh": 0.0, "parting_Sc1–C2_Å": 2.5, "bonded": "Sc to 1 Al; C to 1 Sc (×2); H to 1 Sc"}, "after": {"eV_against_the_top_on_the_structures_mesh": -0.6, "parting_Sc1–C2_Å": 4.53, "bonded": "Sc to 2 Al and 1 Sc; C to 1 Al and 1 Sc; C to 1 Sc (×2); H to 1 Sc (×2)"}}, "at_the_top": {"bonds_to_the_slab_Å": {"Sc1–Al(s)": [3.44], "C2–Sc(s)": [2.71], "C5–Sc(s)": [2.78], "H6–Sc(s)": [2.09]}, "own_bonds_Å": {"Sc1–C2": 2.5, "C2–C5": 1.5, "C5–H6": 1.16, "C5–C7": 1.53, "C5–C11": 1.53, "Sc1–C15": 2.52, "Sc1–C17": 2.47, "C15–C17": 1.42, "Sc1–C19": 2.48, "C17–C19": 1.42, "Sc1–C21": 2.51, "C19–C21": 1.41, "Sc1–C23": 2.54, "C15–C23": 1.41, "C21–C23": 1.42, "Sc1–C25": 2.51, "Sc1–C27": 2.5, "C25–C27": 1.42, "Sc1–C29": 2.5, "C27–C29": 1.41, "Sc1–C31": 2.5, "C29–C31": 1.42, "Sc1–C33": 2.52, "C25–C33": 1.42, "C31–C33": 1.42}, "bader_charge_e": -0.2, "bader_charges_e": {"Sc1": 1.64, "C2": -0.47, "C5": 0.05, "C7": 0.03, "C11": 0.03, "C15": -0.14, "C17": -0.16, "C19": -0.13, "C21": -0.16, "C23": -0.16, "C25": -0.2, "C27": -0.15, "C29": -0.12, "C31": -0.15, "C33": -0.14}, "work_function_eV": {"clean": 4.43, "with_it": 3.87}, "d_band_centre_of_the_bonded_atoms_when_clean_eV": 1.96, "largest_move_of_a_slab_atom_Å": 0.27, "wavenumbers_cm-1": "171i 34 39 43 61 66 73 86 91 107 122 140 152 172 181 216 233 245 255 281 292 315 355 367 372 387 502 593 597 598 600 675 711 767 773 781 788 800 802 823 827 831 834 856 868 878 886 908 929 946 956 957 1000 1011 1017 1034 1050 1056 1058 1082 1107 1128 1129 1190 1219 1226 1247 1319 1342 1350 1359 1364 1366 1367 1417 1424 1424 1426 1430 1430 1432 1444 1461 2307 2887 2929 2931 2943 2994 2998 2999 3004 3011 3067 3107 3114 3127 3128 3135 3147 3151 3166", "structure_Å": "Sc1 0.00 0.00 3.26; C2 -1.19 -1.99 2.33; H3 -1.75 -1.13 1.93; H4 -0.17 -2.19 1.96; C5 -2.00 -3.15 2.83; H6 -2.45 -3.83 2.00; C7 -1.17 -4.15 3.65; H8 -1.75 -5.06 3.85; H9 -0.89 -3.70 4.62; H10 -0.25 -4.44 3.12; C11 -3.25 -2.70 3.60; H12 -3.83 -1.97 3.02; H13 -2.96 -2.24 4.55; H14 -3.90 -3.56 3.81; C15 1.50 -1.77 4.24; H16 1.17 -2.80 4.29; C17 1.29 -0.76 5.22; H18 0.77 -0.89 6.16; C19 1.93 0.42 4.76; H20 1.97 1.37 5.29; C21 2.50 0.16 3.50; H22 3.05 0.87 2.88; C23 2.24 -1.20 3.18; H24 2.56 -1.74 2.29; C25 -1.45 2.03 2.93; H26 -1.62 2.68 2.06; C27 -0.56 2.32 4.00; H28 0.21 3.09 3.99; C29 -0.89 1.47 5.08; H30 -0.40 1.45 6.05; C31 -1.96 0.63 4.67; H32 -2.43 -0.14 5.28; C33 -2.32 0.99 3.35; H34 -3.14 0.56 2.77; Al(s) 1.26 0.40 0.09; Sc(s) -1.94 -3.28 0.06"}}, "notes": ["Whatever has over nine atoms other than H is in a wider cell than the rest. Each energy is taken against its own cell's clean slab."], "doubts": ["Some of these results are doubtful; see the notes after them."], "notes_on_the_results": {"doubts": ["Sc(CH3CH(CH2)CH3)Cp2* has a pose 0.32 eV lower in rev-vdW-DF2 that counts as broken, though its Sc–C distance is only 3.04 Å, so its energy depends on where a bond is taken to end."]}, "run_times": ["a search for a fragment's poses with the learned potential PET-MAD (146 atoms): 1,553 s on 16 vCPUs (Intel Xeon).", "a search for a step's saddles with the learned potential PET-MAD (146 atoms): 2,901 s on 16 vCPUs (AMD EPYC).", "rev-vdW-DF2 search for a saddle and its ends in our DFT code, with the learned potential PET-MAD choosing the steps, 2 runs (146 atoms): 1,978 to 3,572 s each on 16 vCPUs (AMD EPYC, Intel Xeon).", "rev-vdW-DF2 relaxation of a slab in our DFT code (112 atoms): 53 s on 16 vCPUs (AMD EPYC).", "rev-vdW-DF2 single point on a slab in our DFT code, with a search for lower electronic states, 3 runs (112 to 146 atoms): 47 to 414 s each on 16 vCPUs (AMD EPYC, Intel Xeon).", "r²SCAN+rVV10 single point on a slab in our DFT code, with a search for lower electronic states, 2 runs (112 to 146 atoms): 143 to 153 s each on 16 vCPUs (AMD EPYC).", "optB88-vdW single point on a slab in our DFT code, with a search for lower electronic states, 2 runs (112 to 146 atoms): 37 to 69 s each on 16 vCPUs (AMD EPYC, Intel Xeon).", "RPBE single point on a slab in our DFT code, with a search for lower electronic states, 2 runs (112 to 146 atoms): 37 to 44 s each on 16 vCPUs (AMD EPYC, Intel Xeon).", "searches for saddles and their ends with a learned potential, and not DFT (146 atoms): 23 s on one shared H100.", "rev-vdW-DF2 force constants of an adsorbate by finite differences in our DFT code, 6 runs (146 atoms): 889 to 4,034 s each on 16 vCPUs (AMD EPYC, Intel Xeon)."]}